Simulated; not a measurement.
{"formula": "Fe6NiPt5", "space_group": "Immm", "property": "electric field gradients and quadrupole couplings", "method": {"name": "r²SCAN", "program": "dft", "known_error": "These runs use the DFT code's usual PAW data, as the ground state did."}, "notes": ["The gradients are for atoms at rest. Vzz is the tensor's principal value of largest size. A site's number counts its element's sites in the structure's order.", "Spin–orbit coupling is left out, which can move the gradients at and beside Pt. In our tests it moved some heavy elements' by next to nothing, and Bi's in Bi₂Se₃ by over half.", "The gradients are those of the magnetic state, whose order, uneven filling of the orbitals or slight distortion can give a site a gradient or an asymmetry that the structure's symmetry forbids. Where it makes a site's atoms differ, the largest is given.", "The remaining notes are on the crystal's structure and ground state.", "r²SCAN puts the magnetic metals Cr, Fe and Co too low in energy beside many of their compounds, so one that has been made can seem unstable, most of all where that element is among its competing phases.", "r²SCAN can give a metal moments that are too large, or that the real one lacks, and can choose the wrong order."], "caution": "Some of these results are doubtful; see the notes after them.", "structure": {"cell": {"a": 3.809, "b": 7.429, "c": 11.453}, "sites": [["Fe", "4g", 0, 0.2462, 0], ["Fe", "8l", 0, 0.2527, 0.3363], ["Ni", "2b", 0, 0.5, 0.5], ["Pt", "2c", 0.5, 0.5, 0], ["Pt", "4i", 0, 0, 0.1601], ["Pt", "4j", 0.5, 0, 0.3313]], "relaxed_in": "r²SCAN", "starting_structure": "a calculated one from the Alexandria database"}, "values": {"sites": {"Fe1": {"Vzz_1e21_V_per_m2": 2.94, "asymmetry": 0.55}, "Fe2": {"Vzz_1e21_V_per_m2": 2.57, "asymmetry": 0.28}, "Ni": {"Vzz_1e21_V_per_m2": null}, "Pt1": {"Vzz_1e21_V_per_m2": 7.23, "asymmetry": 0.28, "Vzz_axis": "along b"}, "Pt2": {"Vzz_1e21_V_per_m2": 6.04, "asymmetry": 0.34, "Vzz_axis": "along b"}, "Pt3": {"Vzz_1e21_V_per_m2": 7.85, "asymmetry": 0.19, "Vzz_axis": "along b"}}}, "ground_state": {"method": "r²SCAN", "program": "dft", "energy_above_hull_meV_per_atom": 8, "magnetic_order": "ferromagnetic"}, "notes_on_the_results": {"notes": ["In 10²¹ V/m², Vzz comes out as +0.36 (asymmetry 0.66) at Ni. That isn't given as a value, since it changes much with the k-points.", "At Pt1, a coarser mesh of k-points changes the gradient by 6%.", "At Pt2, a coarser mesh of k-points changes the gradient by 6%.", "By Löwdin's projections in the DFT code, Pt1's d orbitals hold 9.06 electrons, and dxy + dx²−y² − (dxz + dyz)/2 − dz² is −0.04, with z along the axis of Vzz; Pt2's d orbitals hold 9.08 electrons, and dxy + dx²−y² − (dxz + dyz)/2 − dz² is −0.02, with z along the axis of Vzz; Pt3's d orbitals hold 9.06 electrons, and dxy + dx²−y² − (dxz + dyz)/2 − dz² is −0.04, with z along the axis of Vzz. These counts move charge from anions to cations, so they compare only between sites with like neighbours, and to about 0.03 electron. A positive imbalance makes Vzz more positive, but uneven p orbitals, which aren't counted, often outweigh it.", "The gradient at Pt1, Pt2 and Pt3 is what is left of large parts that cancel.", "At Fe1 and Fe2, a coarser mesh of k-points may change the gradient by up to a quarter, or by 0.04 × 10²¹ V/m² where it is small.", "We haven't compared a gradient at Pt1, Pt2 and Pt3 with measurement, so the known error doesn't cover it."]}, "run_times": {"this_property": ["r²SCAN single point with electric field gradients (12 atoms, 1,152 k-points, spin-polarised): 2.6 min on 16 vCPUs (Intel Xeon).", "r²SCAN single point with electric field gradients on a coarser k-mesh as a check (12 atoms, 540 k-points, spin-polarised): 4.9 min on 4 vCPUs (Intel Xeon).", "r²SCAN single point (12 atoms, 540 k-points, spin-polarised): 61 s on 16 vCPUs (AMD EPYC).", "Together these used 77 vCPU-minutes."]}}